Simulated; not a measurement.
{"formula": "Y2AgAl3", "space_group": "Fmmm", "property": "relaxed structure and formation energy", "method": {"name": "r²SCAN", "program": "dft", "known_error": "On alloys and other crystals with few anions or none in our tests, it missed measured formation enthalpies by 0.05 eV per atom and volumes by 1.5% on average. Its competing phases and elements may have used any of our builds. Put on one zero, their energies agreed within 0.13 meV per atom in nine of ten, but about one magnetic run in fifty ended in another state."}, "notes": ["A learned potential took the relaxation's first steps, and DFT finished it. No distortion of lower symmetry was looked for, except any that an order of spins or orbitals brings, so the crystal may be unstable against one.", "The hull is built from a list of measured and predicted phases of these elements, in the same method. Most of those were relaxed by a learned potential and then loosely by DFT, which in a few left the potential's cell as it was.", "In our tests the cohesive energies of 22 transition metals missed by 0.4 eV per atom on average, and a compound carries its elements' errors in proportion.", "The states at the Fermi level are averaged over about 0.1 eV.", "A label such as Y1 counts that element's sites, in the structure's order.", "The formation energy is relative to hcp Y (ferromagnetic in r²SCAN, unlike the real metal; the moments lower that metal by about 40 meV per Y atom), fcc Ag and fcc Al."], "caution": "Some of these results are doubtful; see the notes after them.", "structure": {"cell": {"a": 7.22, "b": 9.078, "c": 15.769}, "sites": [["Y", "8f", 0.25, 0.25, 0.25], ["Y", "8g", 0.2475, 0, 0], ["Ag", "8i", 0, 0, 0.168], ["Al", "8i", 0, 0, 0.3343], ["Al", "16m", 0, 0.2497, 0.0833]], "relaxed_in": "r²SCAN", "before_relaxation": {"source": "a calculated one from the Alexandria database", "space_group": "Fmmm", "cell": {"a": 7.194, "b": 9.125, "c": 15.857}, "sites": [["Y", "8f", 0.25, 0.25, 0.25], ["Y", "8g", 0.2475, 0, 0], ["Ag", "8i", 0, 0, 0.1679], ["Al", "8i", 0, 0, 0.3343], ["Al", "16m", 0, 0.2499, 0.0831]]}}, "values": {"formation_energy_eV_per_atom": -0.495, "energy_above_hull_meV_per_atom": 30, "cohesive_energy_eV_per_atom": 4.14, "band_gap_eV": 0.0, "states_at_fermi_level_per_eV_per_atom": 0.57, "unenhanced_sommerfeld_coefficient_mJ_per_K2_per_mol_of_atoms": 1.34, "density_g_per_cm3": 4.71, "volume_Å3_per_atom": 21.53, "magnetic_order": "none", "dimensions_of_bonding": 3, "is_polar": false, "nearest_neighbours_Å": {"Ag–Al": 2.62, "Al–Al": 2.62, "Y–Al": 3.17, "Y–Ag": 3.18}, "neighbours": {"Y1": "4 Ag at 3.18 Å, 8 Al at 3.19 Å and 2 Y at 3.61 Å", "Y2": "10 Al (4 at 3.17, 2 at 3.19 and 4 at 3.20 Å), 2 Ag at 3.20 Å and 2 Y at 3.57 and 3.65 Å", "Ag": "3 Al (1 at 2.62 and 2 at 2.63 Å) and 6 Y (4 at 3.18 and 2 at 3.20 Å)", "Al1": "2 Al at 2.62 Å, 1 Ag at 2.62 Å and 6 Y at 3.19 Å", "Al2": "2 Al at 2.62 and 2.63 Å, 1 Ag at 2.63 Å and 6 Y (2 at 3.17, 2 at 3.19 and 2 at 3.20 Å)"}, "lowest_mixture_of_other_formulas": [{"formula": "YAl2", "space_group": "Fd-3m", "share_of_atoms": 0.5, "formation_energy_eV_per_atom": -0.581, "structure_is_from": "the Materials Project"}, {"formula": "YAgAl", "space_group": "Imm2", "share_of_atoms": 0.5, "formation_energy_eV_per_atom": -0.469, "structure_is_by_analogy": true}], "energy_above_that_mixture_meV_per_atom": 30}, "notes_on_the_results": {"notes": ["Another structure of this formula, one from Alexandria in space group Cm, lies 9 meV per atom below the crystal. That structure has a formation energy of −0.504 eV per atom and 21.4 Å³ per atom, and is listed with 6 atoms in its primitive cell. On its own mesh of k-points, that structure's gap is zero in r²SCAN.", "No lower state came from starting with parallel or opposed spins."]}, "run_times": {"relaxation_and_ground_state": ["The learned potential PET-MAD, first guess at the structure, which DFT may not use (12 atoms): 9 s on 4 vCPUs (AMD EPYC).", "r²SCAN single point, 7 runs (12 atoms): from 11 s to 37 s (both of those: 128 k-points, spin-polarised, light settings) on 4 vCPUs (AMD EPYC), summing to 2.5 min.", "r²SCAN single point, 5 runs: from 10 s (12 atoms, 384 k-points) to 32 s (24 atoms, 72 k-points, spin-polarised, light settings) on 16 vCPUs (Intel Xeon), summing to 1.7 min.", "r²SCAN relaxation (12 atoms, 189 k-points, 4 steps): 13 s on 16 vCPUs (AMD EPYC).", "r²SCAN single point with band energies (12 atoms, 189 k-points, bands at 160 k-points): 32 s on 16 vCPUs (Intel Xeon).", "Together these used 49 vCPU-minutes."]}}